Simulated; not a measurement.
{"formula": "Ti2VCl6", "space_group": "C2/m", "property": "magnetic ordering temperature, exchange couplings and magnons", "method": {"name": "r²SCAN+U+rVV10 (U = 1.4 eV on Ti and 1 eV on V) fit to collinear orders' energies, with a classical Monte Carlo", "program": "The DFT code and UppASD 6.0.2", "known_error": "On oxides and fluorides with a U it was mostly too low, and came within a quarter of the measured ordering temperature for 7 of 9 in our first test but only 1 of 11 in a second, where it gave 0.1 to 2 times the measured one, and it was far too high for a ferromagnetic iodide."}, "notes": ["These values belong to the calculated collinear order, which may well not be the real one, and another order would have others.", "The couplings are from the energies of collinear orders, with the relaxed crystal held. 30 runs were made, in cells of up to 27 atoms. The k-meshes have 60 to 144 points.", "The model leaves out anisotropy, which can hold a collinear order against a small gain.", "The Curie–Weiss temperature is much rougher than an ordering temperature, and can have the wrong sign where couplings compete.", "A coupling's neighbours are the number of such pairs that an atom of its first site has, on average.", "With a U the couplings and magnons may still be too strong. Classical spins order too low, which can hide that in the temperature.", "The remaining notes are on the crystal's structure and ground state.", "In our tests on five chlorides and bromides, the gap in r²SCAN with a U was up to 1.5 eV too narrow.", "r²SCAN+U+rVV10 can choose the wrong magnetic order, or give one to a crystal that really has none."], "caution": "Some of these results are doubtful; see the notes after them.", "structure": {"cell": {"a": 13.153, "b": 3.684, "c": 8.611, "beta": 104.17}, "sites": [["Ti", "4i", 0.3338, 0, 0.6689], ["V", "2a", 0, 0, 0], ["Cl", "4i", 0.0285, 0, 0.2975], ["Cl", "4i", 0.3033, 0, 0.3635], ["Cl", "4i", 0.3679, 0, 0.9745]], "relaxed_in": "r²SCAN+U+rVV10 (U = 1.4 eV on Ti and 1 eV on V)", "starting_structure": "a calculated one from the Alexandria database"}, "values": {"neel_temperature_K": 54, "mean_field_temperature_K": 121, "curie_weiss_temperature_K": -184, "model_keeps_the_order": false, "magnon_bandwidth_meV": null, "mean_spins_with_what_they_induce_μB": {"Ti": 2.0, "V": 3.0}, "chief_couplings": [{"pair": "Ti–V", "distance_Å": 3.64, "neighbours": 2, "spins": "opposed", "J_meV": -10.3}, {"pair": "Ti–V", "distance_Å": 5.79, "neighbours": 1, "spins": "opposed", "J_meV": 0.06}, {"pair": "Ti–V", "distance_Å": 6.33, "neighbours": 1, "spins": "parallel", "J_meV": -0.8}, {"pair": "Ti–V", "distance_Å": 6.35, "neighbours": 2, "spins": "opposed", "J_meV": -0.2}, {"pair": "Ti–V", "distance_Å": 7.32, "neighbours": 2, "spins": "parallel", "J_meV": 0.29}, {"pair": "Ti–Ti", "distance_Å": 3.68, "neighbours": 2, "spins": "opposed", "J_meV": -8.7}, {"pair": "Ti–Ti", "distance_Å": 3.68, "neighbours": 2, "spins": "parallel", "J_meV": -5.9}, {"pair": "Ti–Ti", "distance_Å": 5.81, "neighbours": 1, "spins": "opposed", "J_meV": 0.07}, {"pair": "Ti–Ti", "distance_Å": 6.38, "neighbours": 2, "spins": "opposed", "J_meV": -0.9}, {"pair": "Ti–Ti", "distance_Å": 7.28, "neighbours": 2, "spins": "parallel", "J_meV": -0.28}, {"pair": "Ti–Ti", "distance_Å": 7.37, "neighbours": 2, "spins": "parallel", "J_meV": 0.34}, {"pair": "V–V", "distance_Å": 3.68, "neighbours": 2, "spins": "parallel", "J_meV": -2.9}]}, "ground_state": {"method": "r²SCAN+U+rVV10", "program": "dft", "energy_above_hull_meV_per_atom": 1, "magnetic_order": "antiferromagnetic"}, "notes_on_the_results": {"notes": ["They are fitted to E = −Σ J e·e over pairs of unit vectors, so a positive J favours parallel spins. There are 20 couplings, out to 7.4 Å, which take in those of longer bonds. Of the couplings, 8 are too small to tell from none, and taken as none. The fit misses the energies by 0.06 meV per spin, where those energies span 41 meV per spin.", "All of one atom's couplings add up to: Ti +28.3, V +35.8 meV. In such a sum each counts as positive where it favours this order. In the model, parallel spins lie 41 meV per spin above this order, with the structure held.", "Cooled in UppASD, the model ends in another collinear order, 0.13 meV per spin below this order. That gain is 0.8% of the cooled state's energy. In that state the Ti–V pairs at 5.79 Å that are opposed in this order have a mean cosine of +1.00, and the Ti–Ti pairs at 5.81 Å that are opposed in this order have a mean cosine of +1.00.", "In a classical Monte Carlo (UppASD) the cooled state orders at 54 K, against 121 K in mean field. That state isn't the collinear order that was calculated, but is nearly level with it and has no net moment either, so its temperatures are taken for the crystal's. In one direction its order has next to no stiffness, since its layers or chains are hardly coupled or since couplings cancel, and a lone layer or chain of such spins never quite orders. So the Monte Carlo's figure is only an estimate: the temperature at which the order spreads across the finite sample that was simulated, or across one of its layers. Whether and where the real crystal orders would depend on its anisotropy and on quantum fluctuations, which are left out.", "With the same couplings, quantum spins that all had one S would have mean-field and Curie–Weiss temperatures (S + 1)/S times as large as these classical ones. But the model's moments differ in size, and if the real spins do too, no such factor holds.", "The remaining notes are on the crystal's structure and ground state.", "The crystal's relaxation moved far from the starting structure."]}, "run_times": {"this_property": ["r²SCAN+U+rVV10 single point, 30 runs (spin-polarised): from 10 s (9 atoms, 144 k-points) to 3.2 min (27 atoms, 60 k-points) on 16 vCPUs (Intel Xeon), summing to 27 min.", "UppASD, classical Heisenberg Monte Carlo temperature scan with the model's ground state (6 spins and 56 couplings per cell, supercells of some thousands of spins): 62 s on 16 vCPUs (AMD EPYC).", "Together these used 7.4 vCPU-hours."]}}